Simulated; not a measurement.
{"formula": "Ba2ZnN2", "space_group": "I4/mmm", "property": "point defect", "of": {"defect": "Ba on Zn's site"}, "method": {"name": "HSE06 supercell at one k-point, with the atoms held where r²SCAN left them after a search in PBEsol, and corrected for its size", "program": "VASP 6.6.1, with our DFT code for the band gap and the permittivities, and pydefect 0.10.1 for the correction"}, "notes": ["Charges from +2 to −2 were calculated, in a supercell of 60 atoms whose images lie 11.8 Å apart. There, at one mean-value k-point, away from Γ, VASP relaxed twelve defect structures with PBEsol, and then, with r²SCAN, the best at each charge that the defect held. A relaxation stops, often at its first step in the second functional, once it is predicted to gain under 4 meV more in the first or 8 meV in the second, and that gain is counted. One that runs out of steps may have up to 50 meV left. The size correction (after Kumagai and Oba) uses a static permittivity of 23 to 32 by axis.", "An electron that might trap itself beside it wasn't sought. Only the nearest neighbours are listed, so longer bonds may be left out."], "values": {"host_band_gap_eV": 1.28, "stable_charges": [1, 0], "transition_levels": [{"charges": "+1/0", "above_valence_band_eV": 0.43, "below_conduction_band_eV": 0.85}]}, "structure": {"cell": {"a": 4.175, "c": 12.904}, "sites": [["Ba", "4e", 0, 0, 0.3444], ["Zn", "2a", 0, 0, 0], ["N", "4e", 0, 0, 0.1409]], "relaxed_in": "r²SCAN", "starting_structure": "a measured one from the Crystallography Open Database"}, "ground_state": {"method": "r²SCAN", "program": "our DFT code", "energy_above_hull_meV_per_atom": 0, "magnetic_order": "none"}, "notes_on_the_results": {"notes": ["VASP then ran HSE06 on five of the defect's structures and on the perfect cell, with the atoms held. Those are the states that were stable in r²SCAN or might become so, and the hybrid hasn't tested any other charge. The valence-band top is the perfect cell's highest level, moved by r²SCAN's step from its k-point to the true top, and the gap of 1.3 eV is HSE06's by our DFT code.", "As the Fermi level rises through the gap, the defect's charge goes from +1 to 0. (+1/0) lies 0.43 eV above the valence-band top and 0.85 eV below the conduction-band bottom. No negative state was found to be stable in the gap (though the crossing (0/−1) lies only 0.22 eV inside the conduction band).", "Counting from the valence-band top, the study from r²SCAN's energies, in the same gap, has (+1/0) at 0.55 eV.", "At a charge of 0, it has 2 N at 2.39 Å, where Zn had 2 N at 1.82 Å, and lies 0.8 Å off the site. At a charge of +1, with one unpaired electron and 83% of the atoms' spin on two N, it has 2 N at 2.33 Å, where Zn had 2 N at 1.82 Å, and lies 0.8 Å off the site.", "The remaining notes are on the crystal's structure and ground state.", "At its size, the gap in r²SCAN is typically 20 to 40% too narrow, by our tests, and can be under half the real one."], "on_the_method": {"known_error": "This sort of defect wasn't checked systematically, but donors' levels deeper than 0.1 eV were 0.3 eV from measured ones on average, and anion vacancies' 0.5 eV."}}, "run_times": {"this_property": ["Our DFT code, r²SCAN single point (5 atoms, 100 k-points): 3 s on 4 vCPUs (Intel Xeon 6975P-C).", "Our DFT code, HSE06 single point with band energies (5 atoms, 147 k-points, bands at 1 k-point): 31 s on 16 vCPUs (AMD EPYC).", "Our DFT code, r²SCAN single point with band energies (5 atoms, 147 k-points, bands at 4 k-points): 6 s on 4 vCPUs (AMD EPYC).", "Our DFT code, r²SCAN DFPT Γ-point phonons, permittivity and Born charges with their ground state (5 atoms, 400 k-points, further k-points of its own for the field's response): 21 s on 16 vCPUs (AMD EPYC).", "pydefect, finite-size charge corrections, 19 runs: 2 to 7 s each on 4 vCPUs (AMD EPYC), summing to 64 s.", "Its runs, timed or not, include those on the perfect crystal, and the semilocal search for the defect's structures."]}}